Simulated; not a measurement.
{"formula": "MgPt3", "space_group": "I4/mmm", "property": "plasma frequency and Fermi velocity", "method": {"name": "r²SCAN", "program": "The DFT code and BoltzTraP2 26.3.1", "known_error": "In our tests on 28 metals, its plasma frequencies missed the measured ones by 13% in the median and were mostly too high, most of all in the magnets Fe and FeSn, at 1.7 and 2.6 times the measured."}, "notes": ["BoltzTraP2 interpolated the bands from 1066 irreducible k-points. The sums over the Fermi surface are at 300 K, without spin–orbit coupling. The plasma frequency is Drude's, unscreened. All electrons are taken to have one mean free path λ, which isn't calculated. Correlations that make electrons heavier are left out."], "values": {"plasma_frequency_eV": 4.04, "rms_fermi_velocity_1e5_m_per_s": 3.49, "resistivity_times_mean_free_path_1e-16_ohm_m2": 12.1, "lowest_plasma_frequency_eV": 2.69, "highest_plasma_frequency_eV": 4.56, "resistivity_times_mean_free_path_along_best_axis_1e-16_ohm_m2": 9.37, "resistivity_times_mean_free_path_along_worst_axis_1e-16_ohm_m2": 28.9}, "structure": {"cell": {"a": 3.953, "c": 15.592}, "sites": [["Mg", "4e", 0, 0, 0.1231], ["Pt", "4c", 0, 0.5, 0], ["Pt", "4d", 0, 0.5, 0.25], ["Pt", "4e", 0, 0, 0.3758]], "relaxed_in": "r²SCAN", "starting_structure": "a calculated one from the Alexandria database"}, "ground_state": {"method": "r²SCAN", "program": "dft", "energy_above_hull_meV_per_atom": 26, "magnetic_order": "none"}, "notes_on_the_results": {"notes": ["The plasma frequency is 4.56 eV in the ab plane and 2.69 along c, with a root mean square of 4.04. On their own k-mesh, these sums have 0.78 states per eV and atom at the Fermi level.", "The resistivity times λ is 9.37 × 10⁻¹⁶ Ω m² in the ab plane and 28.9 along c, with a harmonic mean of 12.1.", "The remaining notes are on the crystal's structure and ground state.", "The crystal lies 26 meV per atom above another structure of this formula, one from the Materials Project in space group Pm-3m."]}, "run_times": {"this_property": ["r²SCAN single point with band energies, 2 runs (8 atoms, 400 k-points): 23 s (bands at 65 k-points) and 35 s (bands at 161 k-points) on 4 vCPUs (Intel Xeon).", "r²SCAN single point with band energies, 5 runs (8 atoms, 400 k-points): from 9 s (bands at 387 k-points) to 13 s (bands at 320 k-points) on 16 vCPUs, summing to 53 s.", "BoltzTraP2, band interpolation and Boltzmann transport, 4 runs (8 atoms, 7 bands): from 5 s (65 irreducible k-points) to 13 s (1,066 irreducible k-points) on 4 vCPUs (AMD EPYC), summing to 33 s.", "Together these used 20 vCPU-minutes."]}}